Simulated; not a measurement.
{"formula": "Li4IBrCl2", "space_group": "Pmn2_1", "property": "electric field gradients and quadrupole couplings", "method": {"name": "r²SCAN+rVV10", "program": "dft", "known_error": "In our tests on 74 crystals, 83 quadrupole couplings of various elements lay typically 10% from the measured ones, and within 25% four times in five, though small ones can be far off."}, "notes": ["The gradients are for atoms at rest. Vzz is the tensor's principal value of largest size. A coupling is the size of eQVzz/h, for the isotope's tabulated quadrupole moment Q (Stone, IAEA, INDC(NDS)-0833, 2021). A site's number counts its element's sites in the structure's order.", "Spin–orbit coupling is left out, which can move the gradients at and beside I. In our tests it moved some heavy elements' by next to nothing, and Bi's in Bi₂Se₃ by over half.", "The remaining notes are on the crystal's structure and ground state.", "The gap of a halide in r²SCAN+rVV10 is typically 25 to 35% too narrow, by our tests.", "With spin–orbit coupling a gap in r²SCAN+rVV10 is usually too narrow, so it needn't be nearer the real one than the gap without."], "values": {"sites": {"Li1": {"Vzz_1e21_V_per_m2": 0.059, "asymmetry": 0.5, "isotope": "7Li", "quadrupole_coupling_size_MHz": 0.057, "highest_NQR_line_MHz": 0.029}, "Li2": {"Vzz_1e21_V_per_m2": -0.051, "asymmetry": 0.63, "isotope": "7Li", "quadrupole_coupling_size_MHz": 0.049, "highest_NQR_line_MHz": 0.026}, "Li3": {"Vzz_1e21_V_per_m2": 0.048, "asymmetry": 0.78, "isotope": "7Li", "quadrupole_coupling_size_MHz": 0.046, "highest_NQR_line_MHz": 0.025}, "I": {"Vzz_1e21_V_per_m2": -3.51, "asymmetry": 0.65, "isotope": "127I", "quadrupole_coupling_size_MHz": 58.4, "highest_NQR_line_MHz": 16.4}, "Br": {"Vzz_1e21_V_per_m2": 3.05, "asymmetry": 0.77, "isotope": "79Br", "quadrupole_coupling_size_MHz": 22.8, "highest_NQR_line_MHz": 12.5}, "Cl": {"Vzz_1e21_V_per_m2": 1.22, "asymmetry": 0.66, "Vzz_axis": "at 83° to its shortest bond (to Li)", "isotope": "35Cl", "quadrupole_coupling_size_MHz": 2.41, "highest_NQR_line_MHz": 1.29}}}, "structure": {"cell": {"a": 8.243, "b": 7.074, "c": 6.549}, "sites": [["Li", "2a", 0, 0.1694, 0], ["Li", "2a", 0, 0.7967, 0.4567], ["Li", "4b", 0.2368, 0.6405, 0.9274], ["I", "2a", 0, 0.1696, 0.5725], ["Br", "2a", 0, 0.8148, 0.0714], ["Cl", "4b", 0.2492, 0.3353, 0.0693]], "relaxed_in": "r²SCAN+rVV10", "starting_structure": "a calculated one from the Alexandria database"}, "ground_state": {"method": "r²SCAN+rVV10", "program": "dft", "energy_above_hull_meV_per_atom": 24, "magnetic_order": "none"}, "notes_on_the_results": {"notes": ["By Löwdin's projections, Cl's p orbital along the axis of Vzz holds 1.92 electrons, and the two across it 1.93 each on average. These counts move charge from anions to cations, so they compare only between sites with like neighbours, and to about 0.03 electron. In our tests an imbalance of under 0.2 electron followed the gradient poorly."]}, "run_times": {"this_property": ["r²SCAN+rVV10 single point with electric field gradients (16 atoms, 96 k-points): 29 s on 4 vCPUs (Intel Xeon).", "r²SCAN+rVV10 single point (16 atoms, 96 k-points): 57 s on 4 vCPUs (Intel Xeon).", "Together these used 5.7 vCPU-minutes."]}}